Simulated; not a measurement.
{"formula": "BaLa2IrO6(O2)", "space_group": "P2/m", "property": "altermagnetism and spin splitting", "method": {"name": "r²SCAN", "program": "dft", "known_error": "Its classing of a given order agreed with a second analysis for all 137 antiferromagnets in our tests, so it is as sure as the calculated order and structure."}, "notes": ["The values leave out spin–orbit coupling.", "The remaining notes are on the crystal's structure and ground state.", "With spin–orbit coupling a gap in r²SCAN is usually too narrow, so it needn't be nearer the real one than the gap without.", "The magnetic orders were compared without spin–orbit coupling, which is strong on Ir, and can change which is lowest.", "r²SCAN can choose the wrong magnetic order, or give one to a crystal that really has none."], "caution": "The crystal's structure or ground state is in some doubt; see the notes after the results.", "values": {"is_altermagnet": false, "largest_spin_moment_within_a_sphere_μB": 1.06}, "structure": {"cell": {"a": 4.39, "b": 5.42, "c": 7.226, "beta": 107.24}, "sites": [["Ba", "1a", 0, 0, 0], ["La", "2n", 0.3352, 0.5, 0.7004], ["Ir", "1g", 0.5, 0, 0.5], ["O", "2m", 0.3911, 0, 0.742], ["O", "2n", 0.167, 0.5, 0.001], ["O", "4o", 0.2081, 0.2632, 0.3864]], "relaxed_in": "r²SCAN", "starting_structure": "a calculated one from the Alexandria database"}, "ground_state": {"method": "r²SCAN", "program": "dft", "energy_above_hull_meV_per_atom": 44, "magnetic_order": "antiferromagnetic"}, "notes_on_the_results": {"notes": ["In the calculated order, spins are opposed in all of the Ir–Ir pairs at 4.39 Å and in all at 5.42 Å. The real crystal's pattern can be another.", "It isn't an altermagnet, since a translation takes one spin's atoms to the other's, which makes the two spins' bands the same at every k-point. None of the orders that were searched is one.", "The remaining notes are on the crystal's structure and ground state.", "Without a U, the gap in r²SCAN of a compound with moments on an open d shell can be several times too narrow."]}}